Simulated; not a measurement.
{"formula": "BaZnO2", "space_group": "P3_121", "property": "doping limits", "method": {"name": "r²SCAN supercells of the charged native defects, at one k-point, corrected for their size, and set against HSE06's band edges", "program": "VASP 6.6.1, with our DFT code for the band edges and the permittivity, and pydefect 0.10.1 for the correction", "known_error": "Where two crystals' limits differed by 0.75 eV or more, the one with the lower value had reached the higher measured carrier density in 26 of 26 p-type pairs, mostly against three oxides, and 36 of 47 n-type ones, and in wide gaps the limits can be too hopeful by 0.7 eV or more."}, "notes": ["The limits are from vacancies of Ba, Zn and O; interstitial Ba, Zn and O; the antisites O on Ba, O on Zn, Ba on O and Zn on O. Net charges are in brackets, with any spin. With its electrons paired, each is taken at its usual charges, or, if it has none, at growing charges of both signs, up to one that is too great for it, and beyond 4 only as far as its ions' full charges lead. Unpaired electrons are tried where one of those states has a level for them. A listed state needn't be the defect's stable one anywhere in the gap, and at a high charge may include carriers that the host traps beside it. The supercell has 72 atoms, and its images lie 10.2 Å apart. There, at one mean-value k-point, away from Γ, VASP relaxed 57 defect structures with PBEsol, and then, with r²SCAN, each defect's best at each charge that it held. A relaxation stops, often at its first step in the second functional, once it is predicted to gain under 4 meV more in the first or 8 meV in the second, and that gain is counted. One that runs out of steps may have up to 50 meV left. The size correction (after Kumagai and Oba) uses a static permittivity of 13.2 to 14.4 by axis.", "A limit is the Fermi level at which the first of these native defects costs nothing, and says nothing of whether a dopant dissolves or is shallow.", "The remaining notes are on the crystal's structure and ground state.", "The gap in r²SCAN is typically 20 to 30% too narrow, by our tests."], "caution": "Some of these results are doubtful; see the notes after them.", "structure": {"cell": {"a": 5.88, "c": 6.729}, "sites": [["Ba", "3a", 0.3458, 0, "1/3"], ["Zn", "3b", 0.4162, 0, "5/6"], ["O", "6c", 0.1269, 0.7035, 0.9592]], "relaxed_in": "r²SCAN", "starting_structure": "a measured one from the Crystallography Open Database"}, "values": {"host_band_gap_eV": 3.94, "p_type_limit_above_valence_band_eV": 0.41, "n_type_limit_below_conduction_band_eV": 0.37, "growth_for_these_limits": "the best for each doping"}, "ground_state": {"method": "r²SCAN", "program": "our DFT code", "energy_above_hull_meV_per_atom": 0, "magnetic_order": "none"}, "notes_on_the_results": {"notes": ["Aligned by the mean electrostatic potential, HSE06's valence-band top lies 0.83 eV below r²SCAN's, and its conduction-band bottom 0.29 eV above r²SCAN's, whose gap is 2.82 eV with the supercell's settings. The chemical potentials are bounded by the crystal's competing phases, calculated in our DFT code with r²SCAN at 0 K, and by O₂ at 1000 K and 1 bar, with free energies from CODATA and the NIST-JANAF tables. Any lower form of its own formula is ignored.", "p-type limit: 0.41 eV, counted from the valence-band top into the gap. With the Fermi level there, the O vacancy (2+) costs nothing. This is in the growth that favours p-type doping most, with chemical potentials, counted from the elements at 0 K, of −4.59 eV for Ba, −2.26 eV for Zn and −1.10 eV for O, in equilibrium with O₂ gas at 1000 K and 1 bar and solid Ba₂ZnO₃ from the Materials Project.", "In that growth, with the Fermi level at the valence-band top, the formation energies, in the order in which the donors would pin it, are −0.82 eV for the O vacancy (2+), −0.75 eV for interstitial Zn (2+), 0.14 eV for Zn on O (4+), 0.96 eV for Ba on O (4+), 0.80 eV for interstitial Ba (2+), 1.56 eV for Zn on O (3+, spin 1/2), 2.62 eV for Ba on O (3+, spin 1/2), 1.19 eV for the O vacancy (+, spin 1/2), 3.42 eV for Zn on O (2+), 4.13 eV for O on Zn (2+), 4.40 eV for Ba on O (2+), 2.94 eV for O on Zn (+, spin 1/2), 3.17 eV for interstitial Zn (+, spin 1/2) and 5.84 eV for Zn on O (+, spin 1/2). Where a defect costs more at a greater charge, by these energies it never takes that charge with the Fermi level in the gap. Around the O vacancy (2+), its 2 nearest Zn (at first 1.92 to 2.02 Å away) move about 0.35 Å outwards.", "n-type limit: 0.37 eV, counted from the conduction-band bottom into the gap. With the Fermi level there, interstitial O (2−) costs nothing. This is in the growth that favours n-type doping most, with chemical potentials, counted from the elements at 0 K, of −2.38 eV for Ba, −0.05 eV for Zn and −3.31 eV for O, in equilibrium with solid Ba₂ZnO₃ from the Materials Project and solid BaZn₁₃ from the Materials Project.", "In that growth, with the Fermi level at the conduction-band bottom, the formation energies, in the order in which the acceptors would pin it, are −0.75 eV for interstitial O (2−), −0.21 eV for the Ba vacancy (2−), −0.19 eV for the Zn vacancy (2−), −0.31 eV for O on Zn (4−), −0.22 eV for O on Ba (4−), 1.40 eV for O on Zn (3−, spin 1/2), 1.68 eV for O on Ba (3−, spin 1/2), 3.67 eV for Zn on O (3−, spin 1/2), 4.98 eV for Zn on O (4−), 1.37 eV for interstitial O (−, spin 1/2), 3.00 eV for O on Zn (2−), 3.52 eV for Zn on O (2−, spin 1), 3.87 eV for O on Ba (2−), 8.49 eV for Ba on O (4−), 2.35 eV for the Zn vacancy (−, spin 1/2), 8.06 eV for Ba on O (3−, spin 1/2), 3.39 eV for the Ba vacancy (−, spin 1/2), 7.49 eV for Ba on O (2−), 3.82 eV for Zn on O (−, spin 1/2), 5.58 eV for O on Zn (−, spin 1/2), 6.35 eV for O on Ba (−, spin 1/2) and 7.68 eV for Ba on O (−, spin 1/2). Where a defect costs more at a greater charge, by these energies it never takes that charge with the Fermi level in the gap. Interstitial O (2−) has 2 Zn at 2.10 Å and 4 Ba at 2.70 to 2.80 Å.", "HSE06 often falls short in a gap this wide. DD-RSH-CAM, a hybrid whose exact exchange follows the crystal's screening in r²SCAN, puts the band edges 5.4 eV apart, by our DFT code and without spin–orbit coupling. In oxides that is often 0.5 eV or more too wide. With its edges in place of HSE06's, the same defects would give a p-type limit of 1.55 eV and an n-type limit of 0.74 eV. In our tests on four oxides and nitrides, published n-type limits lay within about 0.2 eV of DD-RSH-CAM's, and three p-type ones between the two hybrids'.", "O on Ba (2+), O on Ba (+), O on Zn (4+) and O on Zn (3+) are left out, since each doesn't hold that charge here, and takes electrons from the valence band or from distant atoms. Whether a defect holds a charge was tested only in PBEsol or r²SCAN, so a state that is left out might be held with the Fermi level between r²SCAN's band edge and HSE06's. The p-type limit lies beyond r²SCAN's own band edge, so such a state could pin the Fermi level sooner. A hole or an electron in a wide orbital that is made of a band's own states is taken to move with that band's edge from r²SCAN to HSE06. The formation energies above include that change, which is 0.29 eV for interstitial Zn (+, spin 1/2), 1.66 eV for O on Zn (2+), 0.83 eV for the Ba vacancy (−, spin 1/2) and 0.57 eV for Zn on O (4−)."]}, "run_times": {"this_property": ["Our DFT code, r²SCAN single point (12 atoms, 4×4×4 k-mesh): 11 s on 4 vCPUs (Intel Xeon Platinum 8488C).", "Our DFT code, HSE06 single point with band energies (12 atoms, 4×4×4 k-mesh, bands at 1 k-point): 26 s on 16 vCPUs (AMD EPYC).", "Our DFT code, r²SCAN single point with band energies (12 atoms, 5×5×5 k-mesh, bands at 4 k-points): 8 s on 4 vCPUs (AMD EPYC 9R45).", "Our DFT code, r²SCAN DFPT Γ-point phonons, permittivity and Born charges with their ground state (12 atoms, 100 k-points, 100-point k-mesh for the density and further k-points of its own for the field's response): 86 s on 4 vCPUs (AMD EPYC 9R45).", "pydefect, finite-size charge corrections, 94 runs: 1 to 3 s each on 4 vCPUs, summing to 3.5 min.", "Our DFT code, r²SCAN DFPT permittivity and Born charges with their ground state (12 atoms, 100 k-points, 100-point k-mesh for the density and further k-points of its own for the field's response): 10 s on 16 vCPUs (AMD EPYC).", "Our DFT code, RPA@r²SCAN dielectric matrix at one q-point with its ground state (12 atoms, 9 k-points, 841 empty bands, 150 eV screening cutoff): 28 s on 16 vCPUs (AMD EPYC).", "Our DFT code, DD-RSH-CAM single point (12 atoms, 4×4×4 k-mesh): 33 s on 16 vCPUs (AMD EPYC).", "Our DFT code, DD-RSH-CAM's screened stand-in single point with band energies (12 atoms, 4×4×4 k-mesh, bands at 1 k-point): 39 s on 16 vCPUs (AMD EPYC).", "Its runs, timed or not, include those on the perfect crystal, and any on an element, but not those behind its hull of competing phases."]}}